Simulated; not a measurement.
{"formula": "As4S3", "space_group": "Pnma", "property": "the elastic constants, and the bulk, shear and Young's moduli", "method": {"name": "small strains, starting from the crystal as relaxed in OFR2", "program": "VASP 6.6.1", "run_in": "OFR2", "as_run": ["VASP strained the relaxed crystal, in OFR2."], "by_quantity": ["bulk modulus: OFR2, Hill's mean"], "in_general": "The cell is strained slightly along each independent direction, its atoms are relaxed, and the elastic constants are read from the stresses, in the ground state's own method and magnetic order. The moduli are Hill's means for a dense polycrystal at 0 K. They say how a perfect crystal gives at first, and nothing of when it yields or breaks. Our DFT code, VASP or ABINIT gives the forces and stresses, and our own scripts fit the constants to them. Outside our DFT code they also relax the atoms, and they correct VASP's stress for its cutoff.", "caveats": ["The moduli of chains, molecules or separate atoms can depend strongly on how dispersion forces are treated. In our tests on seven such crystals, rVV10 multiplied r²SCAN's bulk modulus by 1.0 to 2.1, most in a noble gas and least in those with hydrogen bonds.", "Another known form has the same space group, so a measurement may be of that."]}, "notes": ["VASP strained the relaxed crystal, in OFR2.", "The moduli of chains, molecules or separate atoms can depend strongly on how dispersion forces are treated. In our tests on seven such crystals, rVV10 multiplied r²SCAN's bulk modulus by 1.0 to 2.1, most in a noble gas and least in those with hydrogen bonds."], "caution": "Some of these results are doubtful; see the notes after them.", "structure": {"cell": {"a": 9.197, "b": 7.956, "c": 10.249}, "sites": [["As", "4c", 0.0184, 0.25, 0.0768], ["As", "4c", 0.159, 0.25, 0.5563], ["As", "8d", 0.1495, 0.5928, 0.7773], ["S", "4c", 0.3969, 0.25, 0.6104], ["S", "8d", 0.1654, 0.0376, 0.4106]], "relaxed_in": "OFR2", "starting_structure": "a measured one from the Crystallography Open Database"}, "values": {"bulk_modulus_in_GPa": 11, "shear_modulus_in_GPa": 6, "Young's_modulus_in_GPa": 15}, "notes_on_the_results": {"notes": ["Elastic constants in GPa (atoms relaxed under strains of about 1%, x along a and y in the plane of a and b): C₁₁ = 16.2, C₁₂ = 4.9, C₁₃ = 10.0, C₂₂ = 13.4, C₂₃ = 11.1, C₃₃ = 22.2, C₄₄ = 7.6, C₅₅ = 7.4, C₆₆ = 7.1.", "A polycrystal, by Hill's mean: bulk modulus 10.6 GPa, shear modulus 5.7 GPa, Young's modulus 14.5 GPa, Poisson's ratio 0.27.", "The constants are rough, as the different strains' results disagree by up to 5 GPa."], "on_the_method": {"caveats": ["The constants are rough, as the different strains' results disagree by up to 5 GPa."]}}, "run_times": {"this_calculation": ["The learned potential PET-OMat, finite-difference Hessian to precondition DFT's relaxation, 7 runs (28 atoms): 10 to 19 s each on 4 vCPUs, summing to 2.0 min.", "VASP, OFR2 relaxation in a fixed cell for the elastic constants, 7 runs (28 atoms, 36 k-points): from 53 min (10 steps) to 1.7 h (11 steps) on 32 vCPUs (AMD EPYC), summing to 9.5 h.", "Together these used 304 vCPU-hours."]}}